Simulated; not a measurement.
{"formula": "LaFeNi", "space_group": "Imma", "property": "magnetic ground state among collinear orders", "method": {"name": "r²SCAN", "program": "dft", "known_error": "On metals of V to Ni other than oxides and halides in our tests, it told rightly whether a magnet has a net moment or is an antiferromagnet in 82 of 96, made strong magnets' net moments 14% too large on average, and gave moments to 13 of 22 that have no magnetic order. Its competing phases and elements may have used any of our builds. Put on one zero, their energies agreed within 0.13 meV per atom in nine of ten, but about one magnetic run in fifty ended in another state."}, "notes": ["The moments are spins alone, and a site's is that within a sphere whose radius is about 0.4 of its atom's shortest bond.", "r²SCAN puts the magnetic metals Cr, Fe and Co too low in energy beside many of their compounds, so one that has been made can seem unstable, most of all where that element is among its competing phases.", "Plain r²SCAN's moments in the antiferromagnetic metals that we tested were about right where the measured ones are large, but 1 to 2 μB too high where those are about 2 μB or less. Plain r²SCAN also gives moments, small or large, to many metals that have no magnetic order."], "caution": "Some of these results are doubtful; see the notes after them.", "structure": {"cell": {"a": 4.985, "b": 5.536, "c": 7.58}, "sites": [["La", "4e", 0, 0.25, 0.6186], ["Ni", "4a", 0, 0, 0], ["Fe", "4c", 0.25, 0.25, 0.25]], "relaxed_in": "r²SCAN", "starting_structure": "a guess, made by putting other elements into a known structure and scaling its cell"}, "values": {"magnetic_order": "antiferromagnetic", "kind_of_order_is_decided_in_this_method": true, "net_moment_μB_per_formula_unit": 0.0, "site_moments_μB": {"La": [0.09, -0.09], "Ni": [0.43, -0.43, 0.0], "Fe": [2.74, -2.74]}, "list_of_orders": [{"order": "the ground state's order (spins opposed in none of the Fe–Fe pairs at 2.47 Å and half at 4.71 Å)", "energy_meV_per_magnetic_atom": -36}, {"order": "parallel spins", "energy_meV_per_magnetic_atom": 0}, {"order": "spins opposed in none of the Fe–Fe pairs at 2.47 Å and all at 4.71 Å", "energy_meV_per_magnetic_atom": 31}, {"order": "spins opposed in half of the Fe–Fe pairs at 2.47 Å and none at 4.71 Å", "energy_meV_per_magnetic_atom": 89}, {"order": "spins opposed in all of the Fe–Fe pairs at 2.47 Å and all at 4.71 Å", "energy_meV_per_magnetic_atom": 239}]}, "ground_state": {"method": "r²SCAN", "program": "dft", "energy_above_hull_meV_per_atom": 179}, "notes_on_the_results": {"notes": ["By their coarse meshes of k-points, the list's energies can be several meV off.", "Spins are parallel out to 2.49 Å, and opposed in half of the Fe–Fe pairs at 4.69 Å and in none at 4.99 Å. The spins form alternating (011) layers, 4.5 Å apart.", "This is the lowest state found from 11 collinear starts. The list's distances and energies, per Fe, are from rougher runs with fewer k-points, on the structure relaxed from parallel spins. With the two compared states relaxed and with the full k-points, this state lies 40 meV per Fe below parallel spins. The list leaves out further states, from +107 up.", "In its magnetic order, a distortion strains the crystal by up to 0.7% and shifts atoms by up to 0.02 Å, which is averaged out in the structure that is given."]}}